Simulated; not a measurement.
{"formula": "YTiO3", "space_group": "Pnma", "property": "vacancy", "of": {"defect": "Ti vacancy", "charge": 0}, "method": {"name": "r²SCAN+U (U = 1.4 eV on Ti) supercell, relaxed in a fixed cell", "program": "dft"}, "notes": ["It is in a ferromagnetic supercell of 80 atoms that repeats every 10.7 Å.", "With a U, the energy of elemental Ti has a shift that is fitted to measured formation enthalpies.", "In the compound the chemical potential of Ti is at most its element's, and wherever it is lower, the vacancy costs less by as much.", "Only the neutral defect was calculated, though in a crystal with a gap a charged one may cost less.", "The remaining notes are on the crystal's structure and ground state.", "r²SCAN+U can choose the wrong magnetic order, or give one to a crystal that really has none.", "A U can give moments to a compound with one d electron that really has none, as it does the metal SrVO₃, and VO₂, whose ions really pair."], "caution": "The crystal's structure or ground state is in some doubt; see the notes after the results.", "structure": {"cell": {"a": 5.725, "b": 7.613, "c": 5.332}, "sites": [["Y", "4c", 0.0749, 0.25, 0.4769], ["Ti", "4a", 0, 0, 0], ["O", "4c", 0.4553, 0.25, 0.625], ["O", "8d", 0.1894, 0.5585, 0.6903]], "relaxed_in": "r²SCAN+U (U = 1.4 eV on Ti)", "starting_structure": "a measured one from the Crystallography Open Database"}, "values": {"formation_energy_with_its_atom_put_in_its_element_eV": 2.47, "element_as": "Ti's fitted energy", "change_of_net_moment_muB": -4.0}, "ground_state": {"method": "r²SCAN+U", "program": "dft", "energy_above_hull_meV_per_atom": 0, "magnetic_order": "ferromagnetic"}, "notes_on_the_results": {"notes": ["Relaxing moves the nearest atoms: 6 O by 0.08 to 0.26 Å outwards.", "The crystal's gap in r²SCAN+U is 1.20 eV, and the vacancy leaves no level deep in it, and no free electrons or holes. Its empty levels lie down to about 0.3 eV under the conduction band.", "If Ti's charge in the crystal is +3, as was assumed, its vacancy leaves three holes. A U can hold them on single atoms, so relaxations were started with them on chosen atoms, and with none chosen. In the lowest, they go mainly to 1 Ti at 3.8 Å and 2 Ti at 3.9 Å from the empty site. The moment within those atoms' spheres is 0.1 μB, against 0.7 in the crystal. Of the three starts, one ended in that state. The start on 2 Ti at 3.8 Å and 1 Ti at 3.9 Å ended with them on 2 Ti at 3.8 Å and 1 Ti at 3.9 Å, at about the same energy. The start on 2 Ti at 3.8 Å and 1 Ti at 5.3 Å ended with them on 2 Ti at 3.8 Å and 1 Ti at 3.9 Å, at about the same energy. No start put a lone hole on a single anion. Other placements may be lower.", "A learned potential (PET-OMat) gave DFT its first guess, and found no other low minimum by pushing the atoms around this vacancy. Three further starting structures for DFT had a new bond or two between the vacancy's anions. One of those gave the lowest form, though those anions moved apart again. Also relaxed: the same site from a starting structure with bonded anions, 0.09 eV higher (its largest move is O's 0.27 Å); the same site from a starting structure with bonded anions, 0.15 eV higher (its largest move is Y's 0.30 Å); the same site from its first guess, 0.19 eV higher (its largest move is O's 0.26 Å and its highest filled level lies about 0.4 eV above the valence band).", "The remaining notes are on the crystal's structure and ground state.", "Only estimates put some other structures of this formula higher, so one may still be lower. They rest partly on a stored DFT result in the DFT code's r²SCAN+U+rVV10, shifted by a fit to the scale of the DFT code's r²SCAN+U, and partly on a structure that a learned potential relaxed, and DFT didn't."]}, "run_times": {"this_property": ["The learned potential PET-OMat, relaxations of a supercell with a vacancy (79 atoms, 1 defect position): 71 s on 16 vCPUs (AMD EPYC).", "r²SCAN+U relaxation in a fixed cell, 13 runs (8 k-points, spin-polarised): from 1.8 min (80 atoms, 5 steps) to 13 min (79 atoms, 23 steps) on 16 vCPUs (AMD EPYC), summing to 74 min.", "r²SCAN+U single point, 2 runs (20 atoms, spin-polarised): 20 s (32 k-points) and 27 s (64 k-points) on 4 vCPUs (AMD EPYC).", "r²SCAN+U single point, 4 runs (79 atoms, 16 k-points, spin-polarised): 93 s to 1.9 min each on 16 vCPUs (AMD EPYC), summing to 6.9 min.", "Together these used 22 vCPU-hours.", "Its runs, timed or not, include those on the perfect crystal, but not any shared ones behind its element's energy."]}}